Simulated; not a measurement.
{"material": "amorphous SiO₂/largely crystalline HfO₂ with an oxide layer of 75% Nb and 25% Ca", "family": "dipole layers between amorphous silica and largely crystalline hafnia", "design": {"dopant": "Ca", "codopant": "Nb", "share": 75}, "added_cations_1e14_per_cm2": {"Ca": 1.81, "Nb": 5.44}, "method": "Learned potentials made this structure. NEP89 quenched the two films, and PET-MAD relaxed them, and then, with every mass set to 25 u, melted the middle of the stack at 5000 K, held it at 3200 K for 4.5 ps, cooled it to 1400 K in 9 ps and then to 100 K, and relaxed it. r²SCAN at 500 eV (PAW, Γ point, dipole correction) then relaxed it for up to 12 steps, towards 0.12 eV/Å. Atoms tagged 0 stayed where the potentials put them, and those tagged 2 moved as one body. The undoped stacks' and crystalline oxides' values were calculated beforehand in the DFT code, with the same PAW files. A threshold shift is the vacuum step of a blank, which is the same stack with a layer of HfO₂, less this stack's.", "check_against_measurements": "This method missed its check: for six elements, differences between mean shifts were 0.32 V off, where 0.25 was allowed and predicting no change gives 0.44. That supports a large change's direction, and not its size. The other quantities are unchecked. No measured shift was compared for Ca. No measured shift was compared for Nb.", "limits": "There is no silicon channel, gate metal or fixed charge, and the layer was put at the interface by hand. The potentials have no explicit long-range electrostatics. PET-MAD's energies favour large dipoles more than r²SCAN's do, so it probably exaggerates differences between layers. The slab's free faces can set its gap. The melt's height is fixed by an assumed volume for each oxide, which the added thickness mostly repeats.", "note": "This is one small glass. Its step scatters from glass to glass by 0.6 to 1.2 V, depending on the layer, so only the mean of many is a prediction. A state's shares are as the DFT code divides it among the atoms, and another division would give other shares.", "zero_of_the_shifts": "The blank only adds HfO₂ to HfO₂, which should shift nothing, yet its vacuum step lies 0.26 ± 0.05 V from that of the stack with no layer, for an unknown cause. So the zero of these shifts is unsure by about that much, and those from the blank were mostly more negative than the measured ones.", "threshold_shift_of_all_cells_V": {"mean": -0.289, "standard_error": 0.073, "cells": 126, "mean_from_the_stack_with_no_layer": -0.029}, "r2SCAN": {"vacuum_step_hafnia_less_silica_eV": -1.619, "slab_gap_eV": 2.971, "highest_filled_state_shares": {"O": 0.94, "Si": 0.04, "Hf": 0.0, "Nb": 0.0, "Ca": 0.02}, "lowest_empty_state_shares": {"O": 0.33, "Si": 0.01, "Hf": 0.02, "Nb": 0.65, "Ca": 0.0}, "threshold_shift_V": 0.197, "largest_force_left_eV_per_angstrom": 0.084, "dopants": {"Ca": {"effective_coordination_number": 5.47, "oxygen_bond_angstrom": 2.36, "share_of_its_oxygens_on_Si": 0.25, "share_of_its_oxygens_on_Hf": 0.67}, "Nb": {"effective_coordination_number": 4.53, "oxygen_bond_angstrom": 1.912, "share_of_its_oxygens_on_Si": 0.28, "share_of_its_oxygens_on_Hf": 0.52}}, "Si_O_Si_bridges": 42, "oxygens_on_one_Si": 12, "O_O_bonds": 0}, "structure_from_the_learned_potentials": {"cell_angstrom": [10.5, 10.5, 30.0], "elements": "O O Si O O O O O O Si Si O Si Si Si O O O Si O O O Si O O O Si Si O O Si O O O Si O Si O O Si O O O O O Si O Si O Si Si O O Si Si Si O O O O O Si O O O O Si Si O O O O Hf Hf O Hf O O Hf O Hf O O Hf Hf O Hf O Hf O O O O O O Hf O O O O O Hf O Hf O O Hf Hf O O Hf O O O O O O O O O Hf O O O O Hf O O Hf Hf Hf O O Hf O Hf Hf O O O O O Hf O O O O O Nb O O Nb O Nb O O Ca Nb O O O O O O Ca O Nb Nb O", "tags": "1000010001111101010001000001111010010001110111011001110010010001001010101112121211112221212222111111221111212121222121221211221211112222222211221111111111111111111111111", "positions_angstrom": [[5.523, 4.404, 10.45], [2.27, 1.735, 8.647], [4.449, 5.534, 6.449], [8.019, 7.15, 5.457], [8.524, 3.012, 6.681], [0.178, 4.941, 10.778], [5.318, 6.712, 5.709], [0.569, 9.319, 8.897], [6.514, 10.289, 7.947], [2.672, 0.747, 9.9], [2.965, 7.75, 11.844], [8.147, 4.267, 11.046], [0.624, 1.653, 11.865], [6.068, 8.945, 14.221], [6.81, 8.898, 8.765], [1.169, 0.286, 18.566], [5.598, 1.404, 6.084], [8.333, 9.041, 9.382], [6.651, 0.181, 6.349], [6.735, 7.722, 7.655], [9.37, 0.597, 8.1], [3.624, 1.806, 10.766], [8.494, 4.187, 7.794], [1.124, 5.967, 8.572], [9.398, 8.479, 7.148], [2.342, 7.92, 7.426], [1.857, 1.486, 7.059], [9.577, 3.796, 10.454], [5.853, 8.692, 10.036], [2.456, 7.421, 13.372], [7.932, 4.245, 17.618], [7.057, 4.287, 8.494], [3.964, 3.785, 12.631], [2.818, 5.676, 6.355], [5.484, 4.293, 8.839], [1.692, 2.825, 12.195], [4.62, 2.615, 6.582], [8.17, 0.663, 5.912], [8.886, 5.684, 7.378], [6.755, 4.995, 11.37], [3.006, 9.337, 11.799], [6.943, 6.577, 11.114], [1.88, 10.378, 6.827], [4.464, 7.102, 11.655], [9.847, 2.378, 11.191], [1.532, 5.554, 10.108], [4.791, 5.529, 8.045], [3.056, 3.22, 11.416], [9.923, 1.672, 16.921], [1.972, 9.331, 8.061], [1.638, 6.504, 7.106], [0.329, 0.908, 13.288], [5.697, 0.044, 14.368], [5.057, 4.199, 13.723], [9.27, 1.555, 6.777], [6.573, 7.714, 6.035], [1.998, 6.925, 10.817], [0.367, 1.914, 6.5], [4.869, 4.063, 5.85], [6.381, 8.65, 12.666], [4.868, 2.918, 8.183], [9.285, 6.987, 6.495], [3.149, 9.836, 9.053], [6.339, 4.778, 12.925], [9.59, 3.572, 8.822], [6.321, 9.27, 5.562], [5.897, 7.79, 11.378], [9.541, 9.507, 8.404], [1.313, 0.623, 10.823], [3.066, 2.214, 6.262], [2.688, 4.388, 10.316], [0.346, 6.641, 6.104], [4.829, 4.247, 20.471], [8.241, 4.281, 20.538], [10.184, 0.527, 20.788], [3.091, 0.772, 23.006], [6.567, 0.467, 20.885], [8.341, 9.864, 22.527], [4.787, 9.618, 20.394], [6.59, 7.459, 24.54], [10.037, 1.766, 19.055], [1.341, 0.532, 15.663], [8.091, 5.431, 18.768], [6.497, 1.602, 19.141], [10.09, 6.02, 23.017], [3.087, 4.646, 24.491], [8.344, 3.355, 24.114], [3.395, 3.344, 16.797], [4.842, 8.607, 24.111], [6.667, 8.494, 20.582], [1.342, 7.136, 22.725], [4.839, 1.89, 22.72], [4.841, 7.138, 22.722], [3.089, 9.896, 24.474], [10.173, 8.491, 20.535], [8.383, 9.597, 20.398], [4.849, 8.111, 18.904], [9.204, 4.217, 16.684], [0.115, 3.536, 14.75], [9.932, 3.185, 20.602], [10.089, 7.458, 24.54], [3.091, 6.019, 23.017], [3.032, 0.43, 20.844], [1.323, 4.215, 20.375], [7.448, 8.846, 15.105], [6.583, 3.114, 20.703], [6.59, 6.022, 23.014], [3.254, 6.924, 15.15], [10.095, 2.205, 24.534], [4.899, 0.406, 18.894], [8.341, 8.61, 24.112], [6.874, 7.009, 17.028], [8.346, 4.614, 22.534], [1.345, 1.89, 22.715], [1.336, 9.861, 22.527], [5.1, 3.144, 18.665], [6.593, 9.902, 24.483], [3.005, 8.431, 20.541], [4.846, 9.862, 22.528], [10.096, 4.648, 24.491], [1.414, 9.695, 20.395], [3.091, 2.202, 24.54], [6.621, 5.766, 20.863], [8.414, 8.09, 18.7], [4.836, 4.612, 22.535], [4.84, 3.355, 24.115], [3.524, 6.231, 17.088], [6.591, 4.648, 24.485], [3.148, 6.92, 19.145], [6.566, 7.054, 19.174], [10.213, 6.976, 19.18], [3.227, 5.785, 20.849], [8.339, 7.139, 22.723], [10.093, 0.77, 23.007], [6.591, 2.208, 24.536], [1.341, 8.605, 24.112], [6.591, 0.773, 23.008], [3.093, 7.456, 24.543], [10.09, 9.9, 24.482], [8.342, 1.89, 22.72], [9.93, 5.755, 20.798], [3.1, 3.264, 20.524], [1.344, 3.354, 24.113], [1.341, 4.61, 22.532], [1.12, 2.953, 18.817], [8.976, 6.575, 14.859], [8.292, 0.473, 18.974], [8.162, 2.991, 18.663], [1.026, 9.606, 16.955], [2.196, 8.577, 15.92], [5.573, 2.876, 14.528], [6.624, 1.474, 15.166], [6.568, 1.351, 16.932], [10.254, 5.386, 15.57], [9.974, 6.638, 17.114], [1.469, 5.838, 15.325], [2.18, 9.882, 13.74], [10.285, 1.769, 15.149], [1.376, 8.27, 18.548], [9.788, 9.237, 16.558], [4.839, 8.109, 14.797], [4.929, 5.578, 18.899], [4.502, 5.174, 14.916], [1.376, 5.745, 19.047], [3.105, 1.874, 18.703], [6.575, 4.261, 16.775], [8.38, 7.749, 16.369], [4.618, 4.553, 17.093], [8.411, 1.578, 14.617]]}, "structure_after_r2SCAN": {"cell_angstrom": [10.5, 10.5, 30.0], "elements": "O O Si O O O O O O Si Si O Si Si Si O O O Si O O O Si O O O Si Si O O Si O O O Si O Si O O Si O O O O O Si O Si O Si Si O O Si Si Si O O O O O Si O O O O Si Si O O O O Hf Hf O Hf O O Hf O Hf O O Hf Hf O Hf O Hf O O O O O O Hf O O O O O Hf O Hf O O Hf Hf O O Hf O O O O O O O O O Hf O O O O Hf O O Hf Hf Hf O O Hf O Hf Hf O O O O O Hf O O O O O Nb O O Nb O Nb O O Ca Nb O O O O O O Ca O Nb Nb O", "tags": "1000010001111101010001000001111010010001110111011001110010010001001010101112121211112221212222111111221111212121222121221211221211112222222211221111111111111111111111111", "positions_angstrom": [[5.529, 4.348, 10.447], [2.27, 1.735, 8.647], [4.449, 5.534, 6.449], [8.019, 7.15, 5.457], [8.524, 3.012, 6.681], [0.17, 4.908, 10.786], [5.318, 6.712, 5.709], [0.569, 9.319, 8.897], [6.514, 10.289, 7.947], [2.706, 0.739, 9.87], [3.01, 7.628, 11.796], [8.157, 4.166, 11.076], [0.656, 1.571, 11.827], [5.978, 8.724, 14.17], [6.81, 8.898, 8.765], [1.035, -0.024, 18.433], [5.598, 1.404, 6.084], [8.331, 9.048, 9.383], [6.651, 0.181, 6.349], [6.735, 7.722, 7.655], [9.37, 0.597, 8.1], [3.67, 1.777, 10.723], [8.494, 4.187, 7.794], [1.124, 5.967, 8.572], [9.398, 8.479, 7.148], [2.342, 7.92, 7.426], [1.857, 1.486, 7.059], [9.588, 3.746, 10.451], [5.846, 8.649, 10.02], [2.456, 7.262, 13.295], [7.8, 3.944, 17.431], [7.057, 4.287, 8.494], [3.965, 3.768, 12.545], [2.818, 5.676, 6.355], [5.484, 4.293, 8.839], [1.724, 2.736, 12.177], [4.62, 2.615, 6.582], [8.17, 0.663, 5.912], [8.886, 5.684, 7.378], [6.774, 4.928, 11.348], [3.107, 9.21, 11.798], [6.978, 6.494, 11.018], [1.88, 10.378, 6.827], [4.485, 6.952, 11.563], [9.898, 2.314, 11.142], [1.517, 5.506, 10.088], [4.791, 5.529, 8.045], [3.055, 3.17, 11.363], [9.791, 1.373, 16.79], [1.972, 9.331, 8.061], [1.638, 6.504, 7.106], [0.326, 0.755, 13.196], [5.505, -0.201, 14.296], [5.083, 4.062, 13.64], [9.27, 1.555, 6.777], [6.573, 7.714, 6.035], [2.002, 6.872, 10.774], [0.367, 1.914, 6.5], [4.869, 4.063, 5.85], [6.374, 8.48, 12.629], [4.868, 2.918, 8.183], [9.285, 6.987, 6.495], [3.149, 9.836, 9.053], [6.352, 4.748, 12.91], [9.59, 3.572, 8.822], [6.321, 9.27, 5.562], [5.903, 7.678, 11.309], [9.541, 9.507, 8.404], [1.377, 0.546, 10.808], [3.066, 2.214, 6.262], [2.655, 4.323, 10.264], [0.346, 6.641, 6.104], [4.678, 3.919, 20.306], [8.095, 3.959, 20.361], [10.03, 0.195, 20.623], [2.937, 0.438, 22.831], [6.417, 0.139, 20.704], [8.187, 9.53, 22.352], [4.644, 9.3, 20.215], [6.436, 7.125, 24.365], [9.89, 1.45, 18.901], [1.23, 0.28, 15.569], [7.952, 5.121, 18.591], [6.356, 1.288, 18.961], [9.937, 5.686, 22.842], [2.933, 4.312, 24.316], [8.19, 3.021, 23.938], [3.252, 3.037, 16.604], [4.688, 8.273, 23.936], [6.523, 8.167, 20.406], [1.188, 6.802, 22.55], [4.686, 1.557, 22.545], [4.687, 6.804, 22.547], [2.935, 9.562, 24.299], [10.029, 8.161, 20.388], [8.238, 9.274, 20.226], [4.698, 7.792, 18.738], [9.013, 3.922, 16.425], [0.064, 3.275, 14.632], [9.776, 2.854, 20.449], [9.935, 7.124, 24.365], [2.937, 5.685, 22.842], [2.887, 0.105, 20.668], [1.165, 3.886, 20.208], [7.349, 8.682, 15.069], [6.44, 2.786, 20.524], [6.436, 5.688, 22.839], [3.18, 6.68, 15.069], [9.941, 1.872, 24.359], [4.764, 0.089, 18.712], [8.187, 8.276, 23.937], [6.74, 6.719, 16.855], [8.192, 4.28, 22.359], [1.191, 1.556, 22.54], [1.182, 9.528, 22.352], [4.95, 2.829, 18.487], [6.439, 9.568, 24.308], [2.863, 8.103, 20.392], [4.692, 9.529, 22.353], [9.942, 4.314, 24.316], [1.272, 9.363, 20.244], [2.937, 1.868, 24.365], [6.472, 5.442, 20.686], [8.278, 7.778, 18.543], [4.682, 4.278, 22.36], [4.686, 3.021, 23.94], [3.334, 5.906, 16.97], [6.437, 4.315, 24.31], [2.992, 6.6, 18.997], [6.415, 6.735, 19.002], [10.072, 6.662, 19.026], [3.085, 5.451, 20.687], [8.185, 6.805, 22.548], [9.939, 0.437, 22.832], [6.437, 1.874, 24.361], [1.187, 8.272, 23.937], [6.437, 0.439, 22.834], [2.939, 7.122, 24.368], [9.936, 9.566, 24.307], [8.188, 1.556, 22.546], [9.774, 5.428, 20.627], [2.95, 2.94, 20.336], [1.19, 3.021, 23.938], [1.187, 4.277, 22.357], [0.966, 2.645, 18.649], [8.833, 6.332, 14.701], [8.145, 0.158, 18.805], [8.035, 2.692, 18.48], [0.94, 9.325, 16.822], [2.208, 8.361, 15.848], [5.586, 2.66, 14.302], [6.54, 1.208, 14.995], [6.458, 1.118, 16.761], [10.128, 5.139, 15.387], [9.837, 6.304, 16.962], [1.322, 5.656, 15.114], [2.166, 9.702, 13.672], [10.181, 1.524, 15.025], [1.233, 7.95, 18.406], [9.725, 8.905, 16.406], [4.81, 7.804, 14.723], [4.777, 5.26, 18.742], [4.459, 4.941, 14.866], [1.224, 5.427, 18.902], [2.955, 1.555, 18.512], [6.418, 3.969, 16.629], [8.26, 7.46, 16.231], [4.474, 4.236, 16.955], [8.328, 1.244, 14.453]]}, "run_times": ["melt and quench of 2 cells with the learned potential PET-MAD, 64 runs (169 atoms): 3,051 to 6,367 s each on 4 vCPUs (AMD EPYC).", "r²SCAN relaxation, 128 runs (169 atoms): 98 to 828 s each on 16 vCPUs (AMD EPYC, Intel Xeon).", "HSE06 single point, 3 runs (169 atoms): 492 to 898 s each on 16 vCPUs (AMD EPYC, Intel Xeon)."]}